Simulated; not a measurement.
{"formula": "CuFeF6", "space_group": "R-3", "property": "electric field gradients and quadrupole couplings", "method": {"name": "r²SCAN+U (U = 3 eV on Cu and 2.5 eV on Fe)", "program": "dft", "known_error": "In our tests on 74 crystals, none a known magnet or with a U, 83 quadrupole couplings lay typically 10% from the measured ones, but small ones can be far off, and in four salts with nearly degenerate d orbitals Fe's Mössbauer splittings were mostly 1.6 to 3 times too large."}, "notes": ["The gradients are for atoms at rest. Vzz is the tensor's principal value of largest size. A coupling is the size of eQVzz/h, for the isotope's tabulated quadrupole moment Q (Stone, IAEA, INDC(NDS)-0833, 2021).", "The gradients are those of the magnetic state, whose order, uneven filling of the orbitals or slight distortion can give a site a gradient or an asymmetry that the structure's symmetry forbids. Where it makes a site's atoms differ, the largest is given. An NQR line leaves out the hyperfine field of that order, which would split it.", "The remaining notes are on the crystal's structure and ground state.", "In our tests on five chlorides and bromides, the gap in r²SCAN with a U was up to 1.5 eV too narrow. We have tested no fluoride, whose gap may be several eV too narrow.", "r²SCAN+U can choose the wrong magnetic order, or give one to a crystal that really has none.", "Where Cu is beyond divalent, the gap and the moments can be false: r²SCAN with a U gave both to LaCuO₃, whose films are paramagnetic metals (Wang et al., arXiv:2504.07369, 2025)."], "structure": {"cell": {"a": 4.989, "c": 13.208}, "sites": [["Cu", "3a", 0, 0, 0], ["Fe", "3b", 0, 0, 0.5], ["F", "18f", 0.0037, 0.3858, 0.7494]], "relaxed_in": "r²SCAN+U (U = 3 eV on Cu and 2.5 eV on Fe)", "starting_structure": "a calculated one from the Alexandria database"}, "values": {"sites": {"Cu": {"Vzz_1e21_V_per_m2": -0.097, "asymmetry": 0.0, "Vzz_axis": "along c", "isotope": "63Cu", "quadrupole_coupling_size_MHz": 0.516, "highest_NQR_line_MHz": 0.258}, "Fe": {"Vzz_1e21_V_per_m2": -0.59, "asymmetry": 0.0}, "F": {"Vzz_1e21_V_per_m2": 16.6, "asymmetry": 0.2}}}, "ground_state": {"method": "r²SCAN+U", "program": "dft", "energy_above_hull_meV_per_atom": 0, "magnetic_order": "ferrimagnetic"}, "notes_on_the_results": {"notes": ["By Löwdin's projections, Cu's d orbitals hold 8.76 electrons, and dxy + dx²−y² − (dxz + dyz)/2 − dz² is +0.01, with z along the axis of Vzz. These counts move charge from anions to cations, so they compare only between sites with like neighbours, and to about 0.03 electron. A positive imbalance makes Vzz more positive, but uneven p orbitals, which aren't counted, often outweigh it."]}, "run_times": {"this_property": ["r²SCAN+U single point with electric field gradients (8 atoms, 432 k-points, spin-polarised): 43 s on 4 vCPUs (AMD EPYC).", "r²SCAN+U single point (8 atoms, 432 k-points, spin-polarised): 47 s on 4 vCPUs (AMD EPYC).", "Together these used 6.0 vCPU-minutes."]}}